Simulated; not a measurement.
{"formula": "DyAgSe2", "space_group": "P2_12_12_1", "property": "infrared spectrum", "method": {"name": "r²SCAN, from the harmonic vibrations at Γ and the Born charges", "program": "our DFT code", "known_error": "In our tests of r²SCAN on 200 measured infrared and Raman lines of 41 crystals, half of the frequencies were within 1.6% and nine in ten within 7%, soft ones worst, but no intensity was compared with a measurement; none of those tests used our PAW files with 4f in the core."}, "notes": ["By symmetry, the optical modes are 12A, seen in Raman spectra alone; and 11B1 + 11B2 + 11B3, seen in both Raman and infrared spectra.", "Only a few kinds of bond are examined in naming a mode's motion, so it may also stretch others.", "The lines are at their harmonic, transverse frequencies. Stability away from Γ wasn't calculated. Intensities are areas, averaged over directions and for a mole of the formula as it's written. A relative one has the largest as 100, and is null where symmetry forbids the line. Brackets give the direction of the field that is absorbed. Only the main shares of the kinetic energy are given.", "The remaining notes are on the crystal's structure and ground state.", "A real form can lie above another if it is made at high pressure or temperature. DFT can also misrank two forms, as r²SCAN puts rutile above anatase, and hcp Co above bcc.", "Dy is calculated as trivalent, with its 4f electrons held in the core, so their moment and levels are left out. Its PAW file is pslibrary's, regenerated with an added f projector that was set by agreement with VASP.", "r²SCAN puts Cu's and Ag's filled d levels too high, so such a compound's gap is typically 0.6 to 1.1 eV too narrow, and can close."], "structure": {"cell": {"a": 4.233, "b": 6.807, "c": 13.758}, "sites": [["Ag", "4a", 0.0056, 0.2061, 0.3739], ["Dy", "4a", 0.2268, 0.7058, 0.3724], ["Se", "4a", 0.2276, 0.5893, 0.7261], ["Se", "4a", 0.2328, 0.9906, 0.526]], "relaxed_in": "r²SCAN", "starting_structure": "a calculated one from the Materials Project"}, "values": {"infrared_active_lines": 33, "strongest_line_cm-1": 123, "its_intensity_km_per_mol": 222, "total_intensity_km_per_mol": 917, "highest_polar_longitudinal_frequency_cm-1": 208, "lines": [{"frequency_cm-1": 28, "symmetry": "A", "relative_intensity": null, "raman_active": true, "kinetic_energy": "Ag 77%, Se 17%"}, {"frequency_cm-1": 34, "symmetry": "B2 (∥ b)", "relative_intensity": 0, "raman_active": true, "kinetic_energy": "Ag 88%"}, {"frequency_cm-1": 39, "symmetry": "A", "relative_intensity": null, "raman_active": true, "kinetic_energy": "Dy 48%, Se 32%, Ag 20%"}, {"frequency_cm-1": 40, "symmetry": "B1 (∥ c)", "relative_intensity": 0, "raman_active": true, "kinetic_energy": "Ag 51%, Dy 28%, Se 21%"}, {"frequency_cm-1": 47, "symmetry": "A", "relative_intensity": null, "raman_active": true, "kinetic_energy": "Dy 52%, Ag 30%, Se 17%"}, {"frequency_cm-1": 50, "symmetry": "B3 (∥ a)", "relative_intensity": 1, "raman_active": true, "kinetic_energy": "Ag 73%"}, {"frequency_cm-1": 50, "symmetry": "B1 (∥ c)", "relative_intensity": 0, "raman_active": true, "kinetic_energy": "Ag 52%, Dy 27%, Se 21%"}, {"frequency_cm-1": 52, "symmetry": "B3 (∥ a)", "relative_intensity": 0, "raman_active": true, "kinetic_energy": "Ag 68%, Se 19%"}, {"frequency_cm-1": 56, "symmetry": "A", "relative_intensity": null, "raman_active": true, "kinetic_energy": "Ag 64%, Se 19%, Dy 17%"}, {"frequency_cm-1": 58, "symmetry": "B2 (∥ b)", "relative_intensity": 0, "raman_active": true, "kinetic_energy": "Dy 60%, Se 27%"}, {"frequency_cm-1": 61, "symmetry": "B1 (∥ c)", "relative_intensity": 0, "raman_active": true, "kinetic_energy": "Ag 60%, Dy 26%"}, {"frequency_cm-1": 72, "symmetry": "B2 (∥ b)", "relative_intensity": 0, "raman_active": true, "kinetic_energy": "Ag 74%, Dy 17%"}, {"frequency_cm-1": 74, "symmetry": "B3 (∥ a)", "relative_intensity": 0, "raman_active": true, "kinetic_energy": "Ag 81%"}, {"frequency_cm-1": 75, "symmetry": "A", "relative_intensity": null, "raman_active": true, "kinetic_energy": "Ag 56%, Dy 35%"}, {"frequency_cm-1": 75, "symmetry": "B1 (∥ c)", "relative_intensity": 1, "raman_active": true, "kinetic_energy": "Dy 53%, Ag 35%"}, {"frequency_cm-1": 77, "symmetry": "B2 (∥ b)", "relative_intensity": 2, "raman_active": true, "kinetic_energy": "Ag 57%, Se 28%", "motion": "stretches Ag–Se"}, {"frequency_cm-1": 89, "symmetry": "B3 (∥ a)", "relative_intensity": 0, "raman_active": true, "kinetic_energy": "Dy 56%, Se 33%"}, {"frequency_cm-1": 89, "symmetry": "B2 (∥ b)", "relative_intensity": 0, "raman_active": true, "kinetic_energy": "Dy 75%, Se 24%"}, {"frequency_cm-1": 98, "symmetry": "B3 (∥ a)", "relative_intensity": 9, "raman_active": true, "kinetic_energy": "Dy 83%"}, {"frequency_cm-1": 98, "symmetry": "B1 (∥ c)", "relative_intensity": 0, "raman_active": true, "kinetic_energy": "Ag 40%, Se 36%, Dy 23%", "motion": "stretches Ag–Se"}, {"frequency_cm-1": 114, "symmetry": "A", "relative_intensity": null, "raman_active": true, "kinetic_energy": "Se 67%, Dy 18%, Ag 15%", "motion": "stretches Ag–Se"}, {"frequency_cm-1": 121, "symmetry": "A", "relative_intensity": null, "raman_active": true, "kinetic_energy": "Se 81%, Dy 17%", "motion": "stretches Dy–Se"}, {"frequency_cm-1": 122, "symmetry": "B2 (∥ b)", "relative_intensity": 0, "raman_active": true, "kinetic_energy": "Se 72%, Ag 22%", "motion": "stretches Ag–Se"}, {"frequency_cm-1": 123, "symmetry": "B3 (∥ a)", "relative_intensity": 100, "raman_active": true, "kinetic_energy": "Se 56%, Dy 43%", "motion": "stretches Dy–Se"}, {"frequency_cm-1": 125, "symmetry": "B1 (∥ c)", "relative_intensity": 76, "raman_active": true, "kinetic_energy": "Se 68%, Dy 28%", "motion": "stretches Dy–Se"}, {"frequency_cm-1": 128, "symmetry": "A", "relative_intensity": null, "raman_active": true, "kinetic_energy": "Dy 58%, Se 29%"}, {"frequency_cm-1": 131, "symmetry": "B3 (∥ a)", "relative_intensity": 23, "raman_active": true, "kinetic_energy": "Se 90%", "motion": "stretches Dy–Se"}, {"frequency_cm-1": 133, "symmetry": "B2 (∥ b)", "relative_intensity": 4, "raman_active": true, "kinetic_energy": "Se 85%", "motion": "stretches Dy–Se"}, {"frequency_cm-1": 137, "symmetry": "B1 (∥ c)", "relative_intensity": 0, "raman_active": true, "kinetic_energy": "Se 69%, Ag 16%, Dy 16%", "motion": "stretches Dy–Se"}, {"frequency_cm-1": 143, "symmetry": "B1 (∥ c)", "relative_intensity": 40, "raman_active": true, "kinetic_energy": "Se 80%", "motion": "stretches Ag–Se and Dy–Se"}, {"frequency_cm-1": 144, "symmetry": "B2 (∥ b)", "relative_intensity": 74, "raman_active": true, "kinetic_energy": "Se 64%, Dy 34%", "motion": "stretches Dy–Se"}, {"frequency_cm-1": 145, "symmetry": "A", "relative_intensity": null, "raman_active": true, "kinetic_energy": "Se 69%, Dy 22%", "motion": "stretches Dy–Se"}, {"frequency_cm-1": 146, "symmetry": "B2 (∥ b)", "relative_intensity": 23, "raman_active": true, "kinetic_energy": "Se 79%", "motion": "stretches Dy–Se and Ag–Se"}, {"frequency_cm-1": 153, "symmetry": "B3 (∥ a)", "relative_intensity": 1, "raman_active": true, "kinetic_energy": "Se 81%, Ag 18%", "motion": "stretches Ag–Se"}, {"frequency_cm-1": 155, "symmetry": "B1 (∥ c)", "relative_intensity": 1, "raman_active": true, "kinetic_energy": "Se 55%, Dy 45%", "motion": "stretches Dy–Se"}, {"frequency_cm-1": 162, "symmetry": "A", "relative_intensity": null, "raman_active": true, "kinetic_energy": "Se 91%", "motion": "stretches Dy–Se"}, {"frequency_cm-1": 164, "symmetry": "B1 (∥ c)", "relative_intensity": 27, "raman_active": true, "kinetic_energy": "Se 90%", "motion": "stretches Dy–Se and Ag–Se"}, {"frequency_cm-1": 166, "symmetry": "B3 (∥ a)", "relative_intensity": 3, "raman_active": true, "kinetic_energy": "Se 87%", "motion": "stretches Ag–Se and Dy–Se"}, {"frequency_cm-1": 170, "symmetry": "A", "relative_intensity": null, "raman_active": true, "kinetic_energy": "Se 78%", "motion": "stretches Dy–Se and Ag–Se"}, {"frequency_cm-1": 172, "symmetry": "B3 (∥ a)", "relative_intensity": 0, "raman_active": true, "kinetic_energy": "Se 86%", "motion": "stretches Dy–Se and Ag–Se"}, {"frequency_cm-1": 172, "symmetry": "B2 (∥ b)", "relative_intensity": 21, "raman_active": true, "kinetic_energy": "Se 91%", "motion": "stretches Dy–Se"}, {"frequency_cm-1": 177, "symmetry": "A", "relative_intensity": null, "raman_active": true, "kinetic_energy": "Se 89%", "motion": "stretches Dy–Se"}, {"frequency_cm-1": 195, "symmetry": "B2 (∥ b)", "relative_intensity": 0, "raman_active": true, "kinetic_energy": "Se 75%, Dy 19%", "motion": "stretches Dy–Se and Ag–Se"}, {"frequency_cm-1": 196, "symmetry": "B1 (∥ c)", "relative_intensity": 3, "raman_active": true, "kinetic_energy": "Se 97%", "motion": "stretches Dy–Se"}, {"frequency_cm-1": 207, "symmetry": "B3 (∥ a)", "relative_intensity": 1, "raman_active": true, "kinetic_energy": "Se 79%, Dy 20%", "motion": "stretches Dy–Se"}]}, "ground_state": {"method": "r²SCAN", "program": "our DFT code", "energy_above_hull_meV_per_atom": 10, "magnetic_order_without_4f_moments": "none"}, "notes_on_the_results": {"notes": ["The Born charges, as means over directions and each element's atoms, are 1.17 for Ag, 4.19 for Dy and −2.68 for Se. A line's dipole needn't follow from the mean Born charges, since their principal values run from −3.74 to −1.69 for Se.", "The remaining notes are on the crystal's structure and ground state.", "The crystal lies 10 meV per atom above another structure of this formula, one built by analogy with a form of DyAgTe₂, in space group P-42_1m."]}, "run_times": {"this_property": ["Our DFT code, r²SCAN DFPT Γ-point phonons, permittivity and Born charges with their ground state (16 atoms, 48 k-points, 960-point k-mesh for the field's response in a reduced basis): 24 min on 16 vCPUs (Intel Xeon)."]}}